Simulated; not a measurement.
{"formula": "Cd2SnGeP4", "space_group": "I-4", "property": "shifts of the vibrations at Γ with pressure", "method": {"name": "harmonic modes at Γ, from force constants by perturbation theory in r²SCAN, in cells with 2% less and more volume, with the shape and atoms relaxed", "program": "The DFT code, with our own scripts for the modes and their slopes", "known_error": "In our tests on 14 insulators without moments, half of 62 measured slopes, all under 10 cm⁻¹ per GPa, were met within 0.4, and nine in ten within 1.1."}, "notes": ["A Grüneisen parameter is −d ln ν/d ln V, and a slope is that times the frequency over the bulk modulus, both at zero pressure and 0 K.", "In our tests, two codes' Grüneisen parameters differed by up to 0.15 for lines above 170 cm⁻¹, and mostly by up to 0.4 for those from 90 to 150, and none under 90 was compared. For a line near 90 cm⁻¹ that pressure softens fast, they were −5.9 and −4.4.", "Polar modes are taken at their transverse frequencies.", "The values leave out spin–orbit coupling."], "values": {"highest_mode_slope_cm-1_per_GPa": 7.5, "highest_mode_gruneisen_parameter": 1.41, "least_gruneisen_parameter_of_modes_from_50_cm-1": -1.3, "modes": [{"frequency_cm-1": 62, "symmetry": "E", "allowed_in": "Raman and infrared", "gruneisen_parameter": -1.3, "slope_cm-1_per_GPa": -1.1, "kinetic_energy_and_motion": "Cd 76%"}, {"frequency_cm-1": 79, "symmetry": "B", "allowed_in": "Raman and infrared", "gruneisen_parameter": 0.3, "slope_cm-1_per_GPa": 0.3, "kinetic_energy_and_motion": "Cd 59%, Sn 32%"}, {"frequency_cm-1": 83, "symmetry": "B", "allowed_in": "Raman and infrared", "gruneisen_parameter": 0.3, "slope_cm-1_per_GPa": 0.4, "kinetic_energy_and_motion": "Cd 69%, Ge 20%"}, {"frequency_cm-1": 105, "symmetry": "E", "allowed_in": "Raman and infrared", "gruneisen_parameter": 0.3, "slope_cm-1_per_GPa": 0.4, "kinetic_energy_and_motion": "Sn 38%, Cd 32%, Ge 17%"}, {"frequency_cm-1": 163, "symmetry": "E", "allowed_in": "Raman and infrared", "gruneisen_parameter": 1.2, "slope_cm-1_per_GPa": 2.8, "kinetic_energy_and_motion": "Ge 38%, Cd 35%, Sn 17%"}, {"frequency_cm-1": 197, "symmetry": "B", "allowed_in": "Raman and infrared", "gruneisen_parameter": 0.86, "slope_cm-1_per_GPa": 2.5, "kinetic_energy_and_motion": "Ge 44%, Sn 31%, Cd 18%"}, {"frequency_cm-1": 278, "symmetry": "E", "allowed_in": "Raman and infrared", "gruneisen_parameter": 1.46, "slope_cm-1_per_GPa": 5.9, "kinetic_energy_and_motion": "P 86%"}, {"frequency_cm-1": 279, "symmetry": "B", "allowed_in": "Raman and infrared", "gruneisen_parameter": 1.14, "slope_cm-1_per_GPa": 4.6, "kinetic_energy_and_motion": "P 82%"}, {"frequency_cm-1": 288, "symmetry": "A", "allowed_in": "Raman", "gruneisen_parameter": 1.21, "slope_cm-1_per_GPa": 5.0, "kinetic_energy_and_motion": "P 100%"}, {"frequency_cm-1": 302, "symmetry": "A", "allowed_in": "Raman", "gruneisen_parameter": 1.29, "slope_cm-1_per_GPa": 5.6, "kinetic_energy_and_motion": "P 100%"}, {"frequency_cm-1": 320, "symmetry": "E", "allowed_in": "Raman and infrared", "gruneisen_parameter": 1.27, "slope_cm-1_per_GPa": 5.9, "kinetic_energy_and_motion": "P 78%"}, {"frequency_cm-1": 338, "symmetry": "A", "allowed_in": "Raman", "gruneisen_parameter": 1.39, "slope_cm-1_per_GPa": 6.8, "kinetic_energy_and_motion": "P 100%; stretches Ge–P"}, {"frequency_cm-1": 349, "symmetry": "B", "allowed_in": "Raman and infrared", "gruneisen_parameter": 1.29, "slope_cm-1_per_GPa": 6.5, "kinetic_energy_and_motion": "P 90%"}, {"frequency_cm-1": 356, "symmetry": "E", "allowed_in": "Raman and infrared", "gruneisen_parameter": 1.51, "slope_cm-1_per_GPa": 7.8, "kinetic_energy_and_motion": "P 78%, Ge 20%; stretches Ge–P"}, {"frequency_cm-1": 366, "symmetry": "B", "allowed_in": "Raman and infrared", "gruneisen_parameter": 1.41, "slope_cm-1_per_GPa": 7.5, "kinetic_energy_and_motion": "P 82%, Ge 15%; stretches Ge–P"}], "bulk_modulus_GPa": 69, "percent_change_of_axes_for_1_percent_of_volume": {"a": 0.33, "c": 0.34}}, "structure": {"cell": {"a": 5.845, "c": 11.227}, "sites": [["Cd", "2a", 0, 0, 0], ["Cd", "2c", 0, 0.5, 0.25], ["Sn", "2b", 0, 0, 0.5], ["Ge", "2d", 0, 0.5, 0.75], ["P", "8g", 0.2293, 0.2649, 0.6309]], "relaxed_in": "r²SCAN", "starting_structure": "a calculated one from the Open Quantum Materials Database"}, "ground_state": {"method": "r²SCAN", "program": "dft", "energy_above_hull_meV_per_atom": 4, "magnetic_order": "none"}, "notes_on_the_results": {"notes": ["A separate calculation of its harmonic spectrum, by frozen waves, found no imaginary mode at its own wavevectors.", "The remaining notes are on the crystal's structure and ground state.", "At its size, the gap in r²SCAN is typically 20 to 40% too narrow, by our tests, and can be under half the real one."]}, "run_times": {"this_property": ["r²SCAN relaxation in a fixed cell, 5 runs (8 atoms, 200 k-points): from 8 s (2 steps) to 11 s (3 steps) on 16 vCPUs (AMD EPYC), summing to 46 s.", "r²SCAN DFPT Γ-point phonons with their ground state, 3 runs (8 atoms, 128 k-points): 21 to 28 s each on 16 vCPUs (AMD EPYC), summing to 73 s.", "Together these used 32 vCPU-minutes."]}}